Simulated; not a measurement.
{"formula": "In5Te3", "space_group": "Cmcm", "property": "optical response and colour of a metal", "method": {"name": "r²SCAN+rVV10", "program": "dft", "known_error": "In our tests on 21 metals, its reflectance near 633 nm missed the measured one by 4 percentage points in the median, but by 19 to 28 in copper, TiN and AuAl₂, and in an earlier test by 38 in VN."}, "notes": ["The spectrum is that of independent particles, without local fields or spin–orbit coupling. The free electrons' damping isn't calculated, but taken as 0.1 eV. The transitions between bands are smeared by 0.1 eV, and their lifetimes, which would smooth peaks and dips, are left out.", "A reflectance is a flat surface's at normal incidence, and the colour is that of its mirror reflection in daylight. They and ε are means over polarisations. The film is free-standing and has that mean ε, and the sunlight is AM1.5G. The sphere is far smaller than the wavelength, and a value for a range is a mean over photon energy.", "The lowest plasmon is taken as the first energy at which ε₁ rises through zero with an ε₂ under 2, or under 5 if that zero is sharp. The strongest peak of energy loss can lie far higher. Over 8 eV ε₁ often grazes zero, so the plasmon can be many eV wide, and another zero could have counted. Its energy hasn't been tested against measurement."], "structure": {"cell": {"a": 11.275, "b": 8.749, "c": 9.596}, "sites": [["In", "4c", 0, 0.0145, 0.25], ["In", "8f", 0, 0.2959, 0.5654], ["In", "8g", 0.2389, 0.7489, 0.25], ["Te", "4c", 0, 0.362, 0.25], ["Te", "8e", 0.2001, 0, 0]], "relaxed_in": "r²SCAN+rVV10", "starting_structure": "a calculated one from the Alexandria database"}, "values": {"unscreened_plasma_energy_of_free_electrons_eV": 2.78, "least_unscreened_plasma_energy_over_polarisations_eV": 2.12, "polarisation_of_plasmon_and_onset": "along c", "lowest_plasmon_eV": 12.76, "interband_onset_eV": null, "reflectance_percent": {"450 nm": 62, "550 nm": 60, "633 nm": 59, "650 nm": 60}, "permittivity_at_633_nm": {"ε1": 4.2, "ε2": 32}, "interband_ε2": {"0.5 eV": 37, "0.75 eV": 23, "1 eV": 21, "1.25 eV": 29, "1.5 eV": 34, "2 eV": 32, "3 eV": 20, "5 eV": 5.5}, "colour_CIELAB": {"L*": 82, "a*": -1, "b*": -2, "C*": 2}, "sunlight_absorbed_by_an_opaque_piece_percent": 42, "daylight_through_a_10_nm_film_percent": 13, "width_of_hyperbolic_range_eV": 0.0, "absorption_of_a_small_sphere_in_water_um2_per_um3": {"400 to 700 nm": 9.4, "700 to 1350 nm": 2.9}, "mean_interband_ε2_from_800_to_2500_nm": 27}, "ground_state": {"method": "r²SCAN+rVV10", "program": "dft", "energy_above_hull_meV_per_atom": 114, "magnetic_order": "none"}, "notes_on_the_results": {"notes": ["The free electrons' plasma energy is 2.78 eV (2.2 along a, 2.1 along b and 3.7 along c). The plasmon is given for light polarised along c, where the crystal conducts best. That polarisation's ε₁ first rises through zero at 0.77 eV, but with an ε₂ of 30 that is too damped to count as a plasmon. The lowest zero that is sharp, or has little loss, is the plasmon at 12.76 eV.", "Up to 8 eV, the mean ε₂ of the transitions between bands has a local peak of 38 at 1.7 eV. For light polarised along c, the ε₂ of the transitions between bands is already over 1 at 0.3 eV, the lowest energy that is looked at, so no onset is given. A clear window, in which it stays under 1 just above the plasmon, is looked for only where the plasmon lies under 5 eV.", "At 633 nm, by axis, ε is 7.8 + 31i along a, 8.4 + 28i along b and −3.5 + 38i along c. Depending on the polarisation, it reflects 57% along a, 56% along b and 65% along c, a contrast of 9 points.", "The absorption of a small sphere of it in water has no strong, clear peak between 0.5 and 5 eV, but rises to 81 μm² per μm³ by 5 eV. The sphere's plasmon needs ε₁ near −3.5 and a small ε₂.", "From 1.74 eV to 2.58 eV, ε₁ is negative for one polarisation and positive for another, and that is the widest of several such stretches. But to count as hyperbolic it has to be larger in size than ε₂ in both, and no such range is 0.05 eV wide. Within that stretch it comes nearest at 2.28 eV, where ε is 1.5 + 29i along a, 8.8 + 29i along b and −10 + 34i along c.", "The remaining notes are on the crystal's structure and ground state.", "Another structure of this formula, one built by analogy in space group I4/mcm, lies 34 meV per atom below the crystal."]}, "run_times": {"this_property": ["r²SCAN+rVV10 single point with independent-particle optics (16 atoms, 144 k-points, 72-point k-mesh for the optics, 242 bands, k·p interpolation between the k-points): 68 s on 16 vCPUs (AMD EPYC)."]}}